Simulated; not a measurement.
{"formula": "Sc6Cu2Ag", "space_group": "Immm", "property": "electric field gradients and quadrupole couplings", "method": {"name": "r²SCAN", "program": "dft", "known_error": "In our tests on 74 crystals, none a known magnet or with a U, 83 quadrupole couplings lay typically 10% from the measured ones, but small ones can be far off, and in four salts with nearly degenerate d orbitals Fe's Mössbauer splittings were mostly 1.6 to 3 times too large."}, "notes": ["The gradients are for atoms at rest. Vzz is the tensor's principal value of largest size. A coupling is the size of eQVzz/h, for the isotope's tabulated quadrupole moment Q (Stone, IAEA, INDC(NDS)-0833, 2021). A site's number counts its element's sites in the structure's order.", "The gradients are those of the magnetic state, whose order, uneven filling of the orbitals or slight distortion can give a site a gradient or an asymmetry that the structure's symmetry forbids. Where it makes a site's atoms differ, the largest is given. An NQR line leaves out the hyperfine field of that order, which would split it."], "caution": "Some of these results are doubtful; see the notes after them.", "values": {"sites": {"Sc1": {"Vzz_1e21_V_per_m2": -1.26, "asymmetry": 0.1, "isotope": "45Sc", "quadrupole_coupling_size_MHz": 6.69, "highest_NQR_line_MHz": 1.43}, "Sc2": {"Vzz_1e21_V_per_m2": -1.94, "asymmetry": 0.99, "isotope": "45Sc", "quadrupole_coupling_size_MHz": 10.3, "highest_NQR_line_MHz": 1.98}, "Sc3": {"Vzz_1e21_V_per_m2": -3.03, "asymmetry": 0.06, "isotope": "45Sc", "quadrupole_coupling_size_MHz": 16.1, "highest_NQR_line_MHz": 3.45}, "Cu1": {"Vzz_1e21_V_per_m2": 7.93, "asymmetry": 0.93, "Vzz_axis": "along c", "isotope": "63Cu", "quadrupole_coupling_size_MHz": 42.2, "highest_NQR_line_MHz": 23.9}, "Cu2": {"Vzz_1e21_V_per_m2": -2.06, "asymmetry": 0.35, "Vzz_axis": "along a", "isotope": "63Cu", "quadrupole_coupling_size_MHz": 11.0, "highest_NQR_line_MHz": 5.59}, "Ag1": {"Vzz_1e21_V_per_m2": -5.09, "asymmetry": 0.63}, "Ag2": {"Vzz_1e21_V_per_m2": -1.76, "asymmetry": 0.53}}}, "structure": {"cell": {"a": 8.872, "b": 9.025, "c": 9.203}, "sites": [["Sc", "8l", 0, 0.2148, 0.1761], ["Sc", "8m", 0.2959, 0, 0.24], ["Sc", "8n", 0.3157, 0.2789, 0], ["Cu", "4e", 0.1388, 0, 0], ["Cu", "4i", 0, 0, 0.3716], ["Ag", "2b", 0, 0.5, 0.5], ["Ag", "2d", 0.5, 0, 0.5]], "relaxed_in": "r²SCAN", "starting_structure": "a calculated one from the Alexandria database"}, "ground_state": {"method": "r²SCAN", "program": "dft", "energy_above_hull_meV_per_atom": 42, "magnetic_order": "ferromagnetic", "kind_of_order_is_decided_in_this_method": false}, "notes_on_the_results": {"notes": ["By Löwdin's projections, Cu1's d orbitals hold 9.67 electrons, and dxy + dx²−y² − (dxz + dyz)/2 − dz² is +0.01, with z along the axis of Vzz; Cu2's d orbitals hold 9.67 electrons, and dxy + dx²−y² − (dxz + dyz)/2 − dz² is 0.00, with z along the axis of Vzz. These counts move charge from anions to cations, so they compare only between sites with like neighbours, and to about 0.03 electron. A positive imbalance makes Vzz more positive, but uneven p orbitals, which aren't counted, often outweigh it.", "At Sc1, Sc2, Sc3, Ag1 and Ag2, a coarser mesh of k-points may change the gradient by up to a quarter, or by 0.04 × 10²¹ V/m² where it is small.", "Where the asymmetry is near 1, Vzz's sign and axis say little.", "The remaining notes are on the crystal's structure and ground state.", "The magnetic order is undecided, since the lowest states are too close to rank with confidence. DFT often gives a metal weak moments that the real one lacks, so this one's may not be real."]}, "run_times": {"this_property": ["r²SCAN single point with electric field gradients, 2 runs (18 atoms, spin-polarised): 93 s (256 k-points) and 2.8 min (500 k-points) on 16 vCPUs (Intel Xeon).", "r²SCAN single point (18 atoms, 256 k-points, spin-polarised): 49 s on 16 vCPUs (AMD EPYC).", "Together these used 82 vCPU-minutes."]}}